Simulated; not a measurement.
{"formula": "SrCaTc2O8", "space_group": "I-4", "property": "band gap", "method": {"name": "HSE06, without phonons or spin–orbit coupling", "program": "dft", "known_error": "In our one test on a magnet of a 4d or 5d metal HSE06's gap was about 2 eV wider than the measured one, and in 44 magnetic insulators of 3d metals it missed by 0.7 eV on average."}, "notes": ["The least direct gap is taken within one spin.", "An atomic sphere holds only a third to three quarters of a 4d or 5d ion's spin.", "Coordinates of k are in the reciprocal axes of the conventional cell.", "The remaining notes are on the crystal's structure and ground state.", "r²SCAN can choose the wrong magnetic order, or give one to a crystal that really has none."], "caution": "Some of these results are doubtful; see the notes after them.", "structure": {"cell": {"a": 5.313, "c": 11.731}, "sites": [["Sr", "2a", 0, 0, 0], ["Ca", "2c", 0, 0.5, 0.25], ["Tc", "2b", 0, 0, 0.5], ["Tc", "2d", 0, 0.5, 0.75], ["O", "8g", 0.1357, 0.2494, 0.4208], ["O", "8g", 0.153, 0.744, 0.8258]], "relaxed_in": "r²SCAN", "starting_structure": "a calculated one from the Alexandria database"}, "values": {"band_gap_eV": 1.62, "gap_type": "indirect", "valence_top_at": "zone-boundary point k = (0.5, 0, 0.5)", "conduction_bottom_at": "zone-boundary point k = (0, 0, 1)", "least_direct_gap_eV": 1.89, "least_direct_gap_at": "zone-boundary point k = (0, 0, 1)", "sizes_of_the_largest_moments_within_atomic_spheres_μB": {"Tc": 0.43}}, "ground_state": {"method": "r²SCAN", "program": "dft", "energy_above_hull_meV_per_atom": 8, "band_gap_eV": 0.24, "magnetic_order": "ferrimagnetic"}, "notes_on_the_results": {"notes": ["Both edges belong to the spin of the positive moments.", "HSE06 can hold up moments and open a false gap in a compound of a 4d or 5d metal that is really a metal, as many ruthenates and molybdates are.", "The remaining notes are on the crystal's structure and ground state.", "Its opposed Tc moments are equal, as in an antiferromagnet, and it counts as ferrimagnetic only because no symmetry relates their sites."]}, "run_times": {"this_property": ["HSE06 single point (12 atoms, 4×4×4 k-mesh, spin-polarised): 11 s on 16 vCPUs (AMD EPYC).", "HSE06 single point with band energies (12 atoms, 4×4×4 k-mesh, bands at 3 k-points, spin-polarised): 46 s on 16 vCPUs (Intel Xeon).", "Together these used 15 vCPU-minutes."]}}